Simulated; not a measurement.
{"title": "Selective deposition: the packing of a layer of Si(nPr)Cl₃ [trichloro(propyl)silane] on bare Mo(110)", "series": [{"series": "Selective deposition: a layer of Si(nPr)Cl₃ [trichloro(propyl)silane] on each surface", "what_changes": "the surface"}, {"series": "Selective deposition: a layer of each inhibitor on bare Mo(110)", "what_changes": "the inhibitor"}], "layer": "a layer of SiC₃H₇ and Cl from Si(nPr)Cl₃, held by Si–Mo bonds", "equation": "Si(nPr)Cl₃ → SiC₃H₇* + 3 Cl*", "notation": "A star marks what is bound to the surface. The bonds to the face that are named or listed are only those of each molecule's largest fragment.", "method": {"slab": "The slab was cut from the bulk crystal, with 4 atomic layers. The lowest 2 are held at the bulk's places. Its pattern was then repeated in a wider cell. For this record DFT relaxed all but the 44 held atoms of the slab's 88 (Mo₈₈), in a periodic cell of 12.96 by 13.34 Å at 117° (1.54 nm²) that is 25 Å high.", "dft": "Plane-wave PAW DFT, with a cutoff of 510 eV (around which the plane waves fade out), a 2×2 mesh of k-points shifted from Γ by 0.5 and 0.5 of a step, Gaussian smearing of 0.2 eV and a dipole correction. Each gas is one molecule in a box, at the same cutoff. Structures were converged on r²SCAN+rVV10's own forces, nearly always to 0.04 eV/Å, and to 0.1 unless a doubt says otherwise, by our optimiser, in which a learned potential only chooses the next point. Each energy is then a single point with a search for lower electronic states, magnetic ones included. The values in optB88-vdW, rev-vdW-DF2 and RPBE are such single points on r²SCAN+rVV10's structures, and not those methods' own minima or saddles. RPBE has no dispersion term, so can put a state that dispersion binds, as it does a large adsorbed molecule, far too high.", "form": "Its form is the product of a first reaction on the clean face: scission of its Si–Cl bond, in whose relaxed product other bonds changed too (Si–Cl parted and Si–Cl parted).", "search": "Molecules were added one at a time, from 381 starts in all, which the potential PET-MAD (PET-MAD-S 1.6, learned from r²SCAN without spin), with D3(BJ) added, relaxed and ranked. The molecules could change their sites, and evenly spaced starts were tried too. The best were also annealed from 450 K with a second learned potential. At each listed coverage DFT took a few steps from the best few of each search, and relaxed the lowest. A lower packing may exist.", "lower_forms": "In r²SCAN+rVV10, the search for a precursor's reactions on this layer found the layer with a hole 0.29 eV lower. DFT relaxed each such form, in which molecules or protons have moved. The energies below are the lowest forms', but the structures, their other properties and the run times are the first search's. RPBE wasn't run on all those forms, so some energies lack it."}, "known_errors": ["This method's transition states missed our check against measurements: r²SCAN+rVV10 put 18 of 19, mostly of small molecules on silicon and metals, lower against the gas than experiments do, and was off by 0.38 eV on average (76% of their mean size, or 3.7 decades in a rate at 250 °C), and rev-vdW-DF2 by 0.30 eV (59%). A second check judged r²SCAN+rVV10's mean errors by pass marks that we fixed beforehand. Its measurements are mostly of small molecules, and its desorptions mostly of weakly bound ones, near 200 K. The 55 free-energy barriers to desorption from metals were 22% off, mostly too high, which passes, but is no better than guessing one value for all (rev-vdW-DF2 was 30% off, mostly too low, and misses). Without Au and Ag r²SCAN+rVV10's error is 32%, which would miss. The 31 on bare oxides and graphite were 18% off, which passes (rev-vdW-DF2 was 29% off, and misses). The 20 prefactors of desorption were 1.5 decades off, mostly too high, which only just passes, but is no better than guessing one value for all. The 16 free-energy barriers to a first reaction on metals were 26% off, mostly too low, which misses (rev-vdW-DF2 was 26% off, mostly too low, and misses). The 14 free-energy barriers to a layer's decomposition on metals were 51% off, mostly too high, which misses, and is no better than guessing one value for all (rev-vdW-DF2 was 50% off, and misses). The worst was four times too high, in a perfect layer that left its fragments no free site, and 3 more layers gave no value. The 10 chances that a precursor reacts at a collision were 4.2 decades off, too high in 8, which misses, and is no better than guessing one value for all (rev-vdW-DF2 was 4.0 decades off, too high in 8, and misses). About half of those references are our estimates from the dose that saturates a face, whereas the calculation is for its best site. The 12 chances that H₂ or CH₄ reacts at a collision with a metal were 1.6 decades off, too high in 12, which passes (rev-vdW-DF2 was 1.0 decades off, too high in 10, and passes). The 43 full layers' densities were 27% off, which misses. On metals the outcome was right for 42 of 43 molecules that react on heating, and 18 of 27 that leave whole, which misses. Another 5 of its slowest cases hadn't ended. No rate was checked for a precursor of Mo, Ru or Hf, on a native oxide, or for any precursor on a layer.", "Of 30 random early layers that were searched again, twice as hard and from another seed, 28 (nine on conductors) were compared in r²SCAN+rVV10, as the other two had since been given another form. The full layer's count changed in 10 (36%), by one molecule in seven and by two in three, so its density is rough. At the same coverage the mean energy of adding moved by 0.05 eV on average (4% of its mean size), either way. The first molecule's moved by over 0.1 eV in five, and by 0.69 eV (32%) at most.", "Every molecule takes one form, that of the first on the clean face, and counts only if it lies about as close to the face as that. Later reactions, such as further bonds to the face or cross-links, are left out, as are the barriers to adding each molecule. The cell holds a whole number of molecules, so the density comes in steps of 0.65 per nm². A real layer has disorder and gaps that so small a cell can't show.", "Energies are electronic ones, extrapolated to no smearing, with no zero-point, thermal or entropy terms and no spin–orbit coupling. They hold for this slab and coverage, and the slab's size wasn't varied for this case.", "These are calculated steps on ideal slabs, and no forecast of whether or where a film grows, even where the methods agree. A rule that we built on such steps called 22 of 50 published cases of selective deposition rightly (44%), where always saying “no selectivity” gets 25."], "doubts": ["Some of these results are doubtful; see the notes after them."], "coverages": {"about": "An energy of adding is the equation's, for each molecule that was added since the row before, and is negative where that is favourable. Heights are those of each molecule's top atom above the clean face's four highest heavy atoms. The hidden share and the widest opening (a circle's diameter) are of the molecules' van der Waals spheres, seen from straight above. The spacing is the mean distance to the nearest molecule's foot. Charges are Bader's, for each molecule's largest fragment. All but the energies are r²SCAN+rVV10's.", "in_order": [{"molecules": 0, "per_nm2": 0.0, "dipole_e_Å": 0.1, "work_function_eV": 4.76}, {"molecules": 1, "per_nm2": 0.7, "energy_of_adding_eV": {"r²SCAN+rVV10": -6.06, "rev-vdW-DF2": -5.64, "optB88-vdW": -5.54, "RPBE": -3.72}, "bonds_to_the_face": {"Si–Mo": {"for_each_molecule": 4.0, "mean_Å": 2.62}}, "heights_Å": [5.2], "spacing_Å": 13.0, "hidden_share": 0.37, "widest_opening_Å": 6.2, "charge_e": -0.29, "dipole_e_Å": 0.47, "work_function_eV": 4.3}, {"molecules": 2, "per_nm2": 1.3, "bonds_to_the_face": {"Si–Mo": {"for_each_molecule": 4.0, "mean_Å": 2.62}}, "heights_Å": [5.2, 6.1], "spacing_Å": 3.2, "hidden_share": 0.69, "widest_opening_Å": 2.8, "charge_e": -0.21, "dipole_e_Å": 0.58, "work_function_eV": 4.17}, {"molecules": 3, "per_nm2": 2.0, "is": "the full layer", "bonds_to_the_face": {"Si–Mo": {"for_each_molecule": 4.0, "mean_Å": 2.6}}, "heights_Å": [6.0, 6.0, 6.5], "spacing_Å": 3.1, "hidden_share": 0.9, "widest_opening_Å": 1.6, "charge_e": -0.15, "dipole_e_Å": 0.73, "work_function_eV": 3.98}]}, "full_layer": {"criterion": "By our own criterion the layer is full once further molecules would each gain over 2.1 eV less than the first, on average. That includes 0.1 eV, as its first molecule lies deeper than in the separate calculation on the clean face. The rest is, roughly and within bounds of our own, how much more weakly a molecule could bind and still be taken up and stay at 200 °C.", "molecules": 3, "per_nm2": 2.0, "beyond": "The search found no structure in which one more molecule kept this form on the face.", "count_by_each_method_among_the_listed_coverages": {"r²SCAN+rVV10": 3, "rev-vdW-DF2": 3, "optB88-vdW": 3, "RPBE": 3}}, "values": [{"quantity": "the energy of adding the first molecule", "eV": {"r²SCAN+rVV10": -6.06, "rev-vdW-DF2": -5.64, "optB88-vdW": -5.54, "RPBE": -3.72}, "agreement": "The slab's 3 methods with dispersion agree on the sign, and span 0.52 eV, or 9% of r²SCAN+rVV10's value. RPBE, without dispersion, has the same sign as r²SCAN+rVV10."}, {"quantity": "the mean energy of adding a molecule, up to the full layer", "eV": {"r²SCAN+rVV10": -5.55, "rev-vdW-DF2": -5.1, "optB88-vdW": -4.99, "RPBE": -2.96}, "agreement": "The slab's 3 methods with dispersion agree on the sign, and span 0.56 eV, or 10% of r²SCAN+rVV10's value. RPBE, without dispersion, has the same sign as r²SCAN+rVV10."}], "notes": ["On a 3×3 mesh of k-points, r²SCAN+rVV10 moves the first molecule's energy by -0.01 eV (0%).", "On a 3×3 mesh of k-points, r²SCAN+rVV10 moves the full layer's mean energy by +0.04 eV (1%)."], "structure": {"about": "The full layer as r²SCAN+rVV10 relaxed it, in Å, without the hydrogens on carbon. The vacuum lies along +z.", "cell_in_the_plane": [[12.96, 0.0], [-6.1, 11.86]], "molecules": ["Si 6.93 2.78 14.43; C 8.78 1.71 18.07; C 8.56 1.92 16.58; C 7.21 2.59 16.29; Cl 3.14 10.34 14.63; Cl 3.45 1.58 14.65; Cl 5.61 8.08 14.62", "Si 2.23 6.93 14.43; C 0.53 8.08 18.13; C 0.75 7.94 16.63; C 1.95 7.04 16.29; Cl -2.26 8.86 14.59; Cl 6.02 -0.61 14.62; Cl -0.25 4.21 14.59", "Si 4.52 4.80 14.44; C 5.38 5.31 18.59; C 5.35 5.63 17.10; C 4.48 4.65 16.33; Cl 7.80 10.55 14.50; Cl 11.43 0.87 14.59; Cl 9.39 5.50 14.60"], "atoms_of_the_face_that_they_are_bonded_to": "Mo 6.04 6.52 12.67; Mo 4.19 11.40 12.67; Mo 3.69 8.57 12.88; Mo 3.41 5.88 12.58; Mo 8.04 1.66 12.52; Mo 1.53 10.77 12.66; Mo 1.11 8.05 12.52; Mo 0.79 5.46 12.69; Mo 5.74 3.82 12.58; Mo 5.46 1.14 12.86; Mo -1.15 10.19 12.66; Mo -1.50 7.56 12.55; Mo -1.91 4.86 12.72; Mo 3.10 3.18 12.66; Mo 2.60 0.53 12.60; Mo -3.75 9.61 12.64; Mo 8.78 6.94 12.57; Mo 8.36 4.25 12.69; Mo 0.37 2.76 12.58; Mo -0.02 0.13 12.64; Mo 6.56 9.18 12.64; Mo 10.65 2.14 12.55"}, "notes_on_the_results": {"doubts": ["A lone molecule's first product reacted further as DFT relaxed it, and the layer is of what it became. In a crowded layer that might not happen."]}, "run_times": ["search for a layer's packing with the learned potential PET-MAD and D3(BJ), 4 runs (102 to 144 atoms): 264 to 363 s each on 32 vCPUs (AMD EPYC, Intel Xeon).", "r²SCAN+rVV10 relaxation, with the learned potential PET-MAD choosing the steps, 3 runs (88 to 116 atoms): 90 to 431 s each on 16 vCPUs (AMD EPYC).", "r²SCAN+rVV10 single point, with a search for lower electronic states, 7 runs (88 to 130 atoms): 691 to 1,398 s each on 16 vCPUs (AMD EPYC).", "anneals by molecular dynamics, and relaxations with a learned potential, and not DFT, 3 runs (102 to 130 atoms): 54 to 155 s each on one shared H100.", "r²SCAN+rVV10 start of a relaxation, with the learned potential PET-MAD choosing the steps, 15 runs (102 to 130 atoms): 211 to 536 s each on 16 vCPUs (AMD EPYC, Intel Xeon).", "r²SCAN+rVV10 relaxation of a molecule in the DFT code, with the learned potential PET-MAD choosing the steps (14 atoms): 49 s on 8 vCPUs (AMD EPYC).", "r²SCAN+rVV10 single point of a molecule in the DFT code, with a search for lower electronic states (14 atoms): 61 s on 8 vCPUs (AMD EPYC).", "search for a layer's weakest molecule with the learned potential PET-MAD and D3(BJ) (130 atoms): 81 s on 16 vCPUs (AMD EPYC).", "rev-vdW-DF2 single point, with a search for lower electronic states, 5 runs (88 to 130 atoms): 484 to 740 s each on 16 vCPUs (AMD EPYC).", "optB88-vdW single point, with a search for lower electronic states, 5 runs (88 to 130 atoms): 356 to 723 s each on 16 vCPUs (AMD EPYC).", "RPBE single point, with a search for lower electronic states, 5 runs (88 to 130 atoms): 559 to 691 s each on 16 vCPUs (AMD EPYC).", "rev-vdW-DF2 single point of a molecule in the DFT code, with a search for lower electronic states (14 atoms): 22 s on 8 vCPUs (AMD EPYC).", "optB88-vdW single point of a molecule in the DFT code, with a search for lower electronic states (14 atoms): 67 s on 8 vCPUs (Intel Xeon).", "RPBE single point of a molecule in the DFT code, with a search for lower electronic states (14 atoms): 12 s on 8 vCPUs (AMD EPYC).", "r²SCAN+rVV10 single point, with a search for lower electronic states, 2 runs (102 to 130 atoms): 691 to 853 s each on 32 vCPUs (AMD EPYC)."]}